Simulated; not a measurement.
{"formula": "Mg2IrIn", "space_group": "P4/mmm", "property": "optical response and colour of a metal", "method": {"name": "r²SCAN", "program": "dft", "known_error": "In our tests on 21 metals, its reflectance near 633 nm missed the measured one by 4 percentage points in the median, but by 19 to 28 in copper, TiN and AuAl₂, and in an earlier test by 38 in VN."}, "notes": ["The spectrum is that of independent particles, without local fields or spin–orbit coupling. The free electrons' damping isn't calculated, but taken as 0.1 eV. The transitions between bands are smeared by 0.1 eV, and their lifetimes, which would smooth peaks and dips, are left out.", "A reflectance is a flat surface's at normal incidence, and the colour is that of its mirror reflection in daylight. They and ε are means over polarisations. The film is free-standing and has that mean ε, and the sunlight is AM1.5G. The sphere is far smaller than the wavelength, and a value for a range is a mean over photon energy.", "The lowest plasmon is taken as the first energy at which ε₁ rises through zero with an ε₂ under 2, or under 5 if that zero is sharp. The strongest peak of energy loss can lie far higher. Over 8 eV ε₁ often grazes zero, so the plasmon can be many eV wide, and another zero could have counted. Its energy hasn't been tested against measurement."], "caution": "The crystal's structure or ground state is in some doubt; see the notes after the results.", "values": {"unscreened_plasma_energy_of_free_electrons_eV": 6.49, "least_unscreened_plasma_energy_over_polarisations_eV": 5.93, "polarisation_of_plasmon_and_onset": "along c", "lowest_plasmon_eV": 13.06, "interband_onset_eV": null, "reflectance_percent": {"450 nm": 57, "550 nm": 66, "633 nm": 68, "650 nm": 68}, "permittivity_at_633_nm": {"ε1": -12, "ε2": 20}, "interband_ε2": {"0.5 eV": 39, "0.75 eV": 55, "1 eV": 43, "1.25 eV": 28, "1.5 eV": 24, "2 eV": 19, "3 eV": 12, "5 eV": 5.0}, "plasmonic_quality_−ε1/ε2_at_633_nm": 0.62, "colour_CIELAB": {"L*": 85, "a*": -1, "b*": 7, "C*": 7}, "sunlight_absorbed_by_an_opaque_piece_percent": 30, "daylight_through_a_10_nm_film_percent": 24, "width_of_hyperbolic_range_eV": 0.0, "absorption_of_a_small_sphere_in_water_um2_per_um3": {"400 to 700 nm": 17, "700 to 1350 nm": 3.8}, "mean_interband_ε2_from_800_to_2500_nm": 39}, "structure": {"cell": {"a": 3.184, "c": 7.24}, "sites": [["Mg", "2g", 0, 0, 0.1989], ["Ir", "1c", 0.5, 0.5, 0], ["In", "1d", 0.5, 0.5, 0.5]], "relaxed_in": "r²SCAN", "starting_structure": "a calculated one from the Alexandria database"}, "ground_state": {"method": "r²SCAN", "program": "dft", "energy_above_hull_meV_per_atom": 73, "magnetic_order": "none"}, "notes_on_the_results": {"notes": ["The free electrons' plasma energy is 6.49 eV (5.9 across c and 7.5 along c). The plasmon is given for light polarised along c, where the crystal conducts best. With the transitions between bands, the lowest plasmon lies at 13.06 eV, where that polarisation's ε₁ rises through zero and ε₂, with the free electrons' part, is 0.64.", "Up to 8 eV, the mean ε₂ of the transitions between bands has a local peak of 56 at 0.8 eV. For light polarised along c, the ε₂ of the transitions between bands is already over 1 at 0.3 eV, the lowest energy that is looked at, so no onset is given. A clear window, in which it stays under 1 just above the plasmon, is looked for only where the plasmon lies under 5 eV.", "At 633 nm, depending on the polarisation, it reflects 67% across c and 70% along c, a contrast of 3 points.", "The absorption of a small sphere of it in water has no strong, clear peak between 0.5 and 5 eV, but rises to 107 μm² per μm³ by 5 eV. The sphere's plasmon needs ε₁ near −3.5 and a small ε₂.", "The remaining notes are on the crystal's structure and ground state.", "The crystal lies 73 meV per atom above another structure of this formula, one from OQMD in space group P6_3/mmc."]}, "run_times": {"this_property": ["r²SCAN single point with independent-particle optics (4 atoms, 768 k-points, 192-point k-mesh for the optics, 54 bands, k·p interpolation between the k-points): 44 s on 4 vCPUs (Intel Xeon)."]}}